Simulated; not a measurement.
{"film": "hydrogenated amorphous silicon carbonitride (SiCN:H) with 21% H", "guest": "La", "charge": "+1", "method": "Plane-wave PAW DFT in our DFT code, at Γ, in fixed periodic cells with one added atom of the guest. Many starts were proposed by a learned potential, and r²SCAN found every structure here, with a cutoff of 330 eV, coarse grids and a held total spin. Energies are single points at those structures, with a free spin and the program's search for lower electronic states, in r²SCAN, r²SCAN+rVV10 and PBEsol at 570 eV, and in HSE06 and DD-PBE0 at 510 eV. (The cutoffs are smooth, and the program's warnings quote their upper ends, 10% higher.) Another method may prefer another site, spin or path than r²SCAN's. DD-PBE0 is PBE0 with 1/ε∞ of exact exchange, here 0.23. A full shell with a wide gap was tested for a magnetic state only in r²SCAN. There is no spin–orbit coupling, and no thermal or zero-point term. A cell's highest filled and lowest empty Kohn–Sham levels are given where they lie at the guest, shifted for its images, which can put them outside the gap.", "cells": "The film is modelled by 5 periodic cells, with no surface, which were chosen from 12 for a low energy and a wide gap. Each was built from chosen groups, with no dangling bond, by Wooten, Winer and Weaire's bond switching on our own rough springs, at a chosen 2.35 g/cm³, so its chemistry is assumed, and a deposited film has more defects. The learned potential PET-MAD-S 1.6 then relaxed each, with or without a brief anneal, and kept whichever of 60 or more local disturbances lowered it, and r²SCAN+rVV10 relaxed it to zero stress. This record uses 2 of them. Once relaxed, the first has one twofold N.", "check_against_measurements": "This film and charge haven't been checked. In the method's main check, which it missed, singly charged ions' barriers in SiO₂ and As₂Se₃ were about a quarter too low. Six looser comparisons were from 56% too low to 31% too high, and four disputed or doubtful measurements were missed by factors of 2 to 9.", "known_errors": "Cells' barriers scatter by a median 21% of their mean. A missed chain leaves a barrier too high, and a missed site too low. Searched twice as hard from another seed, 11 barriers under 2.8 eV moved by a mean of 7% (37% at worst). Higher ones are usually too high: 11 moved by a mean of 12% (39% at worst), mostly downwards. The RPA, at r²SCAN's structures, differed from 113 full shells' barriers by a mean of 4%, and VASP's r²SCAN from 14 barriers by 1%. In cells four times as large, 9 barriers at charge +1 moved by a mean of 1.4%, and 3 other saddles weren't found again. Real films have rarer and deeper traps, and other defects, than a few small cells do.", "film_alone": {"atoms_in_a_cell": {"Si": 46, "N": 32, "C": 26, "H": 28}, "density_g_per_cm3": 2.51, "r²SCAN_permittivity_at_Γ_as_a_median_of_three_cells": {"static": 7.48, "optical": 4.29}, "gap_at_Γ_eV": {"r²SCAN": 3.16, "r²SCAN+rVV10": 3.14, "PBEsol": 2.68, "HSE06": 3.91, "DD-PBE0": 4.5}, "flaws_summed_over_these_cells": {"N with 2 bonds": 1, "C with 5 bonds": 1, "Si with 5 bonds": 1, "N with 4 bonds": 1}}, "definitions": "A cell's barrier is the highest top on the lowest chain of hops found that takes the guest from its lowest site to a site at least 10 Å away, and counts from the lowest site. The search, in r²SCAN, pulled the guest from the low sites in many directions, ran elastic bands between some of them, converged the saddles that mattered, and relaxed to both sides of each. The other methods were run only at the first site and r²SCAN's one or two highest tops, so they can miss their own highest. It's that atom's own barrier, with no field and no other defect. The charge is the whole cell's, and the barrier has no correction for its images. The film's strain energy is that of its atoms as they stand, with the guest taken away, over the untouched film. Its lasting change compares the last site with the first, each emptied and relaxed. Two of the film's atoms count as bonded up to 0.33 Å over their covalent radii's sum, unless both are Si, Ge, B or P and they share two or more N, O or C neighbours. A bond is listed as broken or made only if their distance also changes by over 0.5 Å, and a metal's contacts with metals, Si or Ge aren't listed.", "this_charge's_mean_energy_over_the_stablest_at_mid-gap_eV": {"r²SCAN": 0.0, "HSE06": 0.0}, "methods_spread_percent_of_r²SCAN's": 9, "methods_agree_on_the_cells'_order": true, "by_cell": {"cell 1": {"search": "8 paths that a learned potential proposed, 532 pulls (164 of them drawing together atoms of the film that had lost a bond) and 12 bands met 167 sites and 41 converged saddles, in 21,338 force calls, of which the last 7,163 gained little or nothing.", "r²SCAN": {"lowest_site": {"film's_bonds_changed": {"broken": {"Si–N": 6, "Si–C": 2, "N–H": 2}, "made": {"Si–N": 5, "Si–Si": 1, "Si–C": 1, "N–H": 2}}, "neighbours_Å": "N 2.28, N 2.52, N 2.62, N 2.74, H 2.87", "cell's_moment_μB": 0, "lowest_empty_level": {"over_the_film's_valence_edge_eV": 2.23, "share_on_the_guest": 0.49}, "film's_strain_energy_eV": 0.69, "atoms_within_3.6_Å_of_the_guest_xyz": "N -0.89 0.94 1.87; N 0.41 2.48 -0.18; N 2.58 0.10 -0.42; N -1.29 1.49 -1.90; H 2.65 0.74 0.38; H -1.63 -2.15 -0.99; H -2.31 -0.71 -1.79; H -0.73 -2.41 1.78; H 0.57 -2.87 -1.07; Si 2.30 1.01 -1.88; C -1.84 -1.67 -1.96; H 1.86 -1.89 -1.75; Si 0.20 1.43 -2.84; Si -1.15 2.92 -0.75; Si 0.40 1.70 2.83; Si -2.51 1.60 1.67; C 1.04 -2.57 -2.02; N 2.07 0.84 2.67; Si -0.29 -1.73 -3.09"}, "highest_top": {"distance_from_the_lowest_site_Å": 9.1, "film's_bonds_changed_since_then": {"broken": {"Si–N": 1}, "made": {"Si–N": 2}}, "neighbours_Å": "N 2.43, N 2.44, H 2.44, H 2.58, H 2.75, N 3.01", "cell's_moment_μB": 0, "lowest_empty_level": {"over_the_film's_valence_edge_eV": 1.09, "share_on_the_guest": 0.94}, "film's_strain_energy_eV": 2.56, "atoms_within_3.6_Å_of_the_guest_xyz": "N -0.10 -2.32 0.73; N -0.08 2.37 0.55; H -0.14 -0.97 -2.23; H 1.13 1.64 -1.63; C 0.65 -1.69 -1.92; H -1.13 -2.30 0.78; H -2.51 0.44 1.03; N -1.41 1.93 -1.82; H -0.47 2.02 -2.19; Si 1.26 2.75 -0.60; Si -1.71 2.61 -0.18; C -2.77 1.49 0.83; Si 0.23 -3.22 -0.80; Si 0.56 -2.43 2.37"}, "hops": [{"top_eV": 3.99, "neighbours_at_the_top_Å": "H 2.21, H 2.38, N 2.41, N 2.44, N 2.73, N 2.77", "next_site_eV": 2.69, "neighbours_there_Å": "N 2.37, H 2.43, N 2.56, N 2.57, H 2.60, N 2.71, N 3.07", "guest_moves_Å": 6.5, "film's_largest_move_Å": 1.8, "lesser_sites_passed": 2}, {"top_eV": 3.42, "neighbours_at_the_top_Å": "N 2.53, N 2.58, N 2.65, N 2.77, H 2.79, H 2.83, H 2.84", "next_site_eV": 3.22, "neighbours_there_Å": "H 2.55, N 2.60, N 2.60, N 2.64, N 2.71, H 2.96, C 3.17", "guest_moves_Å": 1.1, "film's_largest_move_Å": 0.9}, {"top_eV": 3.88, "neighbours_at_the_top_Å": "H 2.34, N 2.46, N 2.68, N 2.69, H 2.78, N 2.89, H 2.95", "next_site_eV": 3.62, "neighbours_there_Å": "H 2.36, H 2.39, N 2.47, N 2.63, N 2.76, N 2.82, N 3.04", "guest_moves_Å": 2.6, "film's_largest_move_Å": 1.4}, {"neighbours_at_the_top_Å": "N 2.43, N 2.44, H 2.44, H 2.58, H 2.75, N 3.01", "next_site_eV": 2.5, "neighbours_there_Å": "N 2.58, N 2.65, N 2.72, C 2.77, N 2.77, N 3.11", "guest_moves_Å": 3.1, "film's_largest_move_Å": 1.0}], "film's_bonds_changed_at_the_end": {"broken": {"Si–N": 1}, "made": {"Si–N": 2}}, "lasting_change_in_the_film_eV": 1.15}}, "cell 2": {"search": "4 paths that a learned potential proposed, 347 pulls (99 of them drawing together atoms of the film that had lost a bond) and 9 bands met 161 sites and 38 converged saddles, in 14,596 force calls, of which the last 7,483 gained little or nothing.", "r²SCAN": {"lowest_site": {"film's_bonds_changed": {"broken": {"Si–N": 2, "Si–C": 1, "C–H": 1}, "made": {"Si–H": 1, "Si–C": 1}}, "neighbours_Å": "N 2.39, H 2.44, N 2.51, N 2.57, N 2.63, H 2.63", "guest's_Bader_charge_e": 2.07, "cell's_moment_μB": 0, "lowest_empty_level": {"over_the_film's_valence_edge_eV": 2.27, "share_on_the_guest": 0.69}, "film's_strain_energy_eV": 4.12, "atoms_within_3.6_Å_of_the_guest_xyz": "N 0.59 -2.24 0.57; H 0.79 -0.44 2.27; N -1.33 -1.88 -1.01; N 2.18 -0.41 -1.30; N -1.90 1.80 -0.17; H 0.25 1.71 -1.98; H 2.59 0.17 -0.56; N 1.19 1.85 -1.58; H -1.83 2.08 0.82; Si 1.01 -1.98 2.15; Si -1.08 -1.32 -2.67; N -0.85 0.40 -3.05; Si -0.53 -3.22 -0.21; Si 2.17 0.77 -2.62"}, "highest_top": {"distance_from_the_lowest_site_Å": 8.5, "film's_bonds_changed_since_then": {"broken": {"Si–N": 1, "Si–C": 1}, "made": {"Si–N": 1}}, "neighbours_Å": "H 2.13, H 2.22, H 2.25, N 2.50, C 2.85", "guest's_Bader_charge_e": 1.88, "cell's_moment_μB": 0, "lowest_empty_level": {"over_the_film's_valence_edge_eV": 1.81, "share_on_the_guest": 0.27}, "film's_strain_energy_eV": 5.31, "atoms_within_3.6_Å_of_the_guest_xyz": "H 1.36 -1.48 0.69; H -0.87 1.71 -1.13; H 0.90 1.14 -1.72; N 0.32 -1.38 -2.06; C -1.90 1.46 -0.84; Si 0.41 -2.16 1.58; C -0.54 -1.10 2.58; Si 0.66 0.10 -2.82; N -0.88 -2.82 0.56; H 1.40 1.80 1.98; H 1.78 -0.15 2.45; H -0.02 1.28 2.83; N -0.16 3.22 0.62; Si -2.95 1.36 0.86; C 0.82 1.98 2.89"}, "hops": [{"top_eV": 1.07, "neighbours_at_the_top_Å": "H 2.22, H 2.46, N 2.48, N 2.50, N 2.51, H 2.69, N 2.69", "next_site_eV": 0.55, "neighbours_there_Å": "H 2.41, N 2.47, N 2.48, N 2.50, N 2.65, H 2.74, N 2.80", "guest_moves_Å": 0.4, "film's_largest_move_Å": 2.3, "lesser_sites_passed": 1}, {"top_eV": 2.6, "neighbours_at_the_top_Å": "N 2.20, H 2.34, H 2.36, N 2.82, H 2.91", "next_site_eV": 1.62, "neighbours_there_Å": "N 2.36, H 2.48, C 2.51, H 2.52, N 2.53, H 2.62", "guest_moves_Å": 3.7, "film's_largest_move_Å": 1.6}, {"top_eV": 2.18, "neighbours_at_the_top_Å": "N 2.31, H 2.42, C 2.46, H 2.55, H 2.68, H 2.74, N 3.03", "next_site_eV": 1.22, "neighbours_there_Å": "N 2.25, H 2.44, C 2.57, H 2.77, H 2.81, N 2.81, H 2.94, N 3.31", "guest_moves_Å": 0.7, "film's_largest_move_Å": 1.9, "lesser_sites_passed": 1}, {"top_eV": 1.63, "neighbours_at_the_top_Å": "N 2.21, H 2.51, H 2.67, H 2.74, N 2.74, N 3.27, C 3.35", "next_site_eV": 1.0, "neighbours_there_Å": "N 2.35, N 2.47, H 2.69, C 2.70, C 2.75, Si 2.99, N 3.05, C 3.21", "guest_moves_Å": 2.1, "film's_largest_move_Å": 0.5}, {"top_eV": 4.4, "neighbours_at_the_top_Å": "H 2.13, H 2.22, H 2.25, N 2.50, C 2.85", "next_site_eV": 0.5, "neighbours_there_Å": "H 2.26, H 2.35, H 2.36, H 2.37, H 2.48, C 2.60, H 2.63, N 2.72, N 2.73, C 2.98", "guest_moves_Å": 4.1, "film's_largest_move_Å": 2.1, "lesser_sites_passed": 2}, {"top_eV": 1.5, "neighbours_at_the_top_Å": "H 2.19, H 2.48, H 2.52, H 2.66, N 2.84, N 2.87, H 2.93, C 3.11, Si 3.19, C 3.38", "next_site_eV": 1.13, "neighbours_there_Å": "H 2.28, N 2.43, H 2.55, N 2.55, H 2.60, H 2.64, C 2.90, N 3.06", "guest_moves_Å": 1.9, "film's_largest_move_Å": 0.8}], "film's_bonds_changed_at_the_end": {"broken": {"Si–N": 2, "Si–C": 2}, "made": {"Si–N": 2}}, "lasting_change_in_the_film_eV": -0.84}}}, "doubts": ["Some of these results are doubtful; see the notes after them."], "notes_on_the_results": {"doubts": ["At the lowest site in cell 1, the guest binds to or undoes a flaw of the cell's own (C with 5 bonds, N with 2 bonds), which may hold some of the charge, and may be rarer in a real film.", "In cell 1 the guest leaves the film damaged, so a lower way probably exists, which may be a collective one.", "At the lowest site in cell 2, the guest binds to or undoes a flaw of the cell's own (N with 4 bonds), which may hold some of the charge, and may be rarer in a real film."]}, "run_times": ["further relaxations at one charge, in r²SCAN at the searches' cutoff, in our DFT code, 2 runs (133 atoms): 2,135 to 2,710 s each on 8 vCPUs (Intel Xeon).", "a stretch of the search for hops, in r²SCAN at the searches' cutoff, in our DFT code, 7 runs (133 atoms): 3,608 to 7,731 s each on 16 vCPUs (AMD EPYC, Intel Xeon).", "searches for saddles and their ends with a learned potential, and not DFT, 4 runs (133 atoms): 184 to 577 s each on one shared H100.", "saddles from proposed paths, in r²SCAN at the searches' cutoff, in our DFT code, 2 runs (133 atoms): 5,648 to 5,888 s each on 8 vCPUs (AMD EPYC, Intel Xeon).", "single points in r²SCAN, with the search for lower states, in our DFT code, 8 runs (132 to 133 atoms): 84 to 839 s each on 8 vCPUs (AMD EPYC, AMD EPYC 9755, Intel Xeon).", "single points in r²SCAN, then r²SCAN+rVV10, then PBEsol, with the search for lower states, in our DFT code, 5 runs (133 atoms): 123 to 167 s each on 8 vCPUs (AMD EPYC, AMD EPYC 9755).", "single points in HSE06, then DD-PBE0, with the search for lower states, in our DFT code, 5 runs (133 atoms): 27 to 51 s each on one H100.", "relaxations of the film with the guest taken out, in r²SCAN at the searches' cutoff, in our DFT code, 2 runs (132 atoms): 232 to 585 s each on 4 vCPUs (AMD EPYC 9755, Intel Xeon).", "bands that could complete a lower chain, in r²SCAN at the searches' cutoff, in our DFT code (133 atoms): 43 s on one H100."]}